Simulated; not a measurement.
{"formula": "Cs3ZnH5", "space_group": "I4/mcm", "property": "point defect", "of": {"defect": "Gd on Zn's site"}, "method": {"name": "HSE06 supercell at one k-point, with the atoms held where r²SCAN left them after a search in PBEsol, and corrected for its size, with the 4f electrons of Gd held in the core, as many as Gd³⁺ has", "program": "VASP 6.6.1, with our DFT code for the band gap and the permittivities, and pydefect 0.10.1 for the correction", "known_error": "This sort of defect wasn't checked systematically, but donors' levels deeper than 0.1 eV were 0.3 eV from measured ones on average, and anion vacancies' 0.5 eV; any level at which the 4f shell of Gd gains or loses an electron is missing, and so is any charge that needs one."}, "notes": ["Charges from +1 to −3 were calculated, in a supercell of 72 atoms whose images lie 11.7 Å apart. There, at one mean-value k-point, away from Γ, VASP relaxed 22 defect structures with PBEsol, and then, with r²SCAN, the best at each charge that the defect held. A relaxation stops, often at its first step in the second functional, once it is predicted to gain under 4 meV more in the first or 8 meV in the second, and that gain is counted. One that runs out of steps may have up to 50 meV left. The size correction (after Kumagai and Oba) uses a static permittivity of 8.0 to 8.6 by axis.", "The 4f electrons of Gd are held in the core, so any band edge, level or trapping that they would bring is left out.", "Each charge's spin was chosen at a k-point that splits degenerate levels, and in PBEsol unless another came close there, so a higher one may be the true one. Only the nearest neighbours are listed, so longer bonds may be left out.", "The remaining notes are on the crystal's structure and ground state.", "The gap in r²SCAN is typically 20 to 30% too narrow, by our tests."], "caution": "Some of these results are doubtful; see the notes after them.", "structure": {"cell": {"a": 8.246, "c": 12.206}, "sites": [["Cs", "4a", 0, 0, 0.25], ["Cs", "8h", 0.1781, 0.6781, 0], ["Zn", "4b", 0, 0.5, 0.25], ["H", "4c", 0, 0, 0], ["H", "16l", 0.1149, 0.6149, 0.3297]], "relaxed_in": "r²SCAN", "starting_structure": "a calculated one from the Materials Project"}, "values": {"host_band_gap_eV": 3.71, "stable_charges": [1, 0, -1], "transition_levels": [{"charges": "+1/0", "above_valence_band_eV": 2.04, "below_conduction_band_eV": 1.67}, {"charges": "0/-1", "above_valence_band_eV": 3.24, "below_conduction_band_eV": 0.47}]}, "ground_state": {"method": "r²SCAN", "program": "our DFT code", "energy_above_hull_meV_per_atom": 0, "magnetic_order": "none"}, "notes_on_the_results": {"notes": ["VASP then ran HSE06 on four of the defect's structures and on the perfect cell, with the atoms held. Those are the states that were stable in r²SCAN or might become so, and the hybrid hasn't tested any other charge. The valence-band top is the perfect cell's highest level, moved by r²SCAN's step from its k-point to the true top, and the gap of 3.7 eV is HSE06's by our DFT code.", "As the Fermi level rises through the gap, the defect's charge goes from +1 to 0, then −1. (+1/0) lies 2.04 eV above the valence-band top and 1.67 eV below the conduction-band bottom. (0/−1) lies 3.24 eV above the valence-band top and 0.47 eV below the conduction-band bottom.", "Counting from the valence-band top, the study from r²SCAN's energies, in the same gap, has (+1/0) at 2.01 eV; (0/−1) at 3.20 eV.", "At a charge of +1, it has 4 H at 2.04 Å, where Zn had 4 H at 1.66 Å. At a charge of 0, with one unpaired electron and 90% of the atoms' spin on one Gd, it has 4 H at 2.11 Å, where Zn had 4 H at 1.66 Å. At a charge of −1, with two unpaired electrons and 85% of the atoms' spin on one Gd, it has 4 H at 2.15 Å, where Zn had 4 H at 1.66 Å.", "In r²SCAN another spin lay about as low at a charge of −1. The hybrid wasn't run with that spin, so such a charge may be more stable than it seems here.", "HSE06 often makes so wide a gap too narrow, by a few tenths of an eV or, in the widest, by over 2 eV, so levels may lie further from one edge or both than is given, and one just inside the true gap may be missed."]}, "run_times": {"this_property": ["Our DFT code, r²SCAN single point (18 atoms, 3×3×3 k-mesh): 7 s on 4 vCPUs (AMD EPYC).", "Our DFT code, HSE06 single point (18 atoms, 16 k-points): 36 s on 16 vCPUs (AMD EPYC).", "Our DFT code, r²SCAN single point with band energies (18 atoms, 75 k-points, bands at 4 k-points): 10 s on 4 vCPUs (AMD EPYC).", "Our DFT code, r²SCAN DFPT Γ-point phonons, permittivity and Born charges with their ground state (18 atoms, 3×3×3 k-mesh, further k-points of its own for the field's response): 28 s on 16 vCPUs (AMD EPYC).", "pydefect, finite-size charge corrections, 28 runs: 2 to 3 s each on 4 vCPUs, summing to 63 s.", "Its runs, timed or not, include those on the perfect crystal, and the semilocal search for the defect's structures."]}}